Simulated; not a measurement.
{"formula": "SrPdIn4", "space_group": "Cmcm", "property": "surface energy and work function", "of": {"face": "(1 0 0)", "termination": "SrPdIn4, with SrPdIn4 at 2.29 Å beneath it as cut"}, "method": {"name": "r²SCAN on a slab", "program": "dft", "known_error": "In our r²SCAN tests, work functions were 0.2 eV too low on average and up to 0.7 (37 faces of 16 crystals), and five elements' mean surface energies within 21% of measurement; compounds' are untested."}, "notes": ["The surface stress is rough: in our test on one face of a metal, it went from 0.8 to 1.9 N/m with the mesh and the thickness.", "The cut breaks 15.5 In–In (3.20 to 3.38 Å), 12.4 Sr–In (3.39 to 3.64 Å), 6.2 Pd–In (2.82 Å) and 3.1 Sr–Pd (3.47 Å) bonds per nm², for the two new faces together.", "The slab is bare and stoichiometric. A learned potential (PET-OMat) chose its cut and starting positions, from which r²SCAN relaxed it. A reconstruction may have been missed, and no other thickness was tried."], "structure": {"cell": {"a": 4.583, "b": 17.196, "c": 7.516}, "sites": [["Sr", "4c", 0, 0.3766, 0.25], ["Pd", "4c", 0, 0.7251, 0.25], ["In", "4a", 0, 0, 0], ["In", "4c", 0, 0.5697, 0.25], ["In", "8f", 0, 0.1851, 0.0511]], "relaxed_in": "r²SCAN", "starting_structure": "a calculated one from the Materials Project", "slab": {"atoms": 60, "thickness_A": 11.5, "surface_cell": {"a": 7.52, "b": 17.2, "gamma": 90.0}}}, "values": {"surface_energy_J_per_m2": 0.78, "work_function_eV": 3.85, "tensile_surface_stress_averaged_over_directions_N_per_m": 1.2, "outer_atoms_move_out_from_slab_middle_A": {"In": {"least": -0.14, "greatest": 0.16}, "Pd": -0.14, "Sr": 0.1}}, "ground_state": {"method": "r²SCAN", "program": "dft", "energy_above_hull_meV_per_atom": 2, "magnetic_order": "none"}, "run_times": {"this_property": ["The learned potential PET-OMat, first guess at the structure, which DFT may not use (12 atoms): 11 s on 4 vCPUs (AMD EPYC).", "The learned potential PET-OMat, screening and relaxations of candidate slabs, 3 runs (at most 112 atoms): from 26 s (1 face) to 3.6 min (14 faces) on 16 vCPUs (AMD EPYC), summing to 4.7 min.", "r²SCAN relaxation in a fixed cell, 4 runs (cell with vacuum): from 35 s (24 atoms, 40 k-points, 4 steps) to 2.0 min (48 atoms, 20 k-points, 5 steps) on 16 vCPUs (AMD EPYC), summing to 4.9 min.", "r²SCAN single point, 8 runs: from 35 s (12 atoms, 768 k-points) to 1.8 min (48 atoms, 35 k-points, cell with vacuum) on 16 vCPUs (AMD EPYC), summing to 9.1 min.", "Together these used 5.0 vCPU-hours.", "These runs were for 4 cuts of its faces together."]}}